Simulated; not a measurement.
{"material": "amorphous SiO₂/largely crystalline HfO₂ with an oxide layer of 50% In and 50% Mo", "family": "dipole layers between amorphous silica and largely crystalline hafnia", "design": {"dopant": "Mo", "codopant": "In", "share": 50}, "added_cations_1e14_per_cm2": {"In": 3.63, "Mo": 3.63}, "method": "Learned potentials made this structure. NEP89 quenched the two films, and PET-MAD relaxed them, and then, with every mass set to 25 u, melted the middle of the stack at 5000 K, held it at 3200 K for 4.5 ps, cooled it to 1400 K in 9 ps and then to 100 K, and relaxed it. r²SCAN at 500 eV (PAW, Γ point, dipole correction) then relaxed it for up to 12 steps, towards 0.12 eV/Å. Atoms tagged 0 stayed where the potentials put them, and those tagged 2 moved as one body. The undoped stacks' and crystalline oxides' values were calculated beforehand in the DFT code, with the same PAW files. A threshold shift is the vacuum step of a blank, which is the same stack with a layer of HfO₂, less this stack's.", "check_against_measurements": "This method missed its check: for six elements, differences between mean shifts were 0.32 V off, where 0.25 was allowed and predicting no change gives 0.44. That supports a large change's direction, and not its size. The other quantities are unchecked. No measured shift was compared for In. No measured shift was compared for Mo.", "limits": "There is no silicon channel, gate metal or fixed charge, and the layer was put at the interface by hand. The potentials have no explicit long-range electrostatics. PET-MAD's energies favour large dipoles more than r²SCAN's do, so it probably exaggerates differences between layers. The slab's free faces can set its gap. The melt's height is fixed by an assumed volume for each oxide, which the added thickness mostly repeats.", "note": "This is one small glass. Its step scatters from glass to glass by 0.6 to 1.2 V, depending on the layer, so only the mean of many is a prediction. A state's shares are as the DFT code divides it among the atoms, and another division would give other shares.", "zero_of_the_shifts": "The blank only adds HfO₂ to HfO₂, which should shift nothing, yet its vacuum step lies 0.26 ± 0.05 V from that of the stack with no layer, for an unknown cause. So the zero of these shifts is unsure by about that much, and those from the blank were mostly more negative than the measured ones. This layer's mean shift is negative from the blank and positive from the stack with no layer, so the calculation doesn't show which way it moves a threshold.", "threshold_shift_of_all_cells_V": {"mean": -0.236, "standard_error": 0.079, "cells": 126, "mean_from_the_stack_with_no_layer": 0.022}, "r2SCAN": {"vacuum_step_hafnia_less_silica_eV": -1.504, "slab_gap_eV": 2.168, "highest_filled_state_shares": {"O": 0.96, "Si": 0.03, "Hf": 0.0, "Mo": 0.0, "In": 0.01}, "lowest_empty_state_shares": {"O": 0.38, "Si": 0.01, "Hf": 0.01, "Mo": 0.58, "In": 0.01}, "threshold_shift_V": -0.499, "largest_force_left_eV_per_angstrom": 0.937, "dopants": {"In": {"effective_coordination_number": 4.52, "oxygen_bond_angstrom": 2.12, "share_of_its_oxygens_on_Si": 0.5, "share_of_its_oxygens_on_Hf": 0.29}, "Mo": {"effective_coordination_number": 4.16, "oxygen_bond_angstrom": 1.807, "share_of_its_oxygens_on_Si": 0.17, "share_of_its_oxygens_on_Hf": 0.56}}, "Si_O_Si_bridges": 43, "oxygens_on_one_Si": 10, "O_O_bonds": 0}, "structure_from_the_learned_potentials": {"cell_angstrom": [10.5, 10.5, 31.0], "elements": "O O Si O Si Si Si O O O O Si O O O O O O O Si O Si O Si O Si Si O O Si O Si O O O O O Si O O Si O Si Si O O Si O O O O Si Si O O O Si O Si O O O O O O O O Si O Si Si O Hf O O Hf O Hf O O Hf O Hf O O O O O Hf Hf O O Hf O O O O Hf O O Hf O O O O O O O Hf Hf O O O O Hf O Hf O Hf Hf O O Hf Hf Hf O O Hf O O Hf O Hf O O O O Hf O Hf O O O O O O Mo O O O O O O Mo In O O O O Mo In O In In O O O Mo O O", "tags": "01110001101101101001010101101101101111000100010111111011000110001001110122111111122221211221121121211211112212212122222112221121222221112211212111111111111111111111111111", "positions_angstrom": [[1.367, 3.552, 9.445], [9.676, 2.894, 10.815], [6.837, 4.927, 9.961], [3.683, 5.162, 15.216], [2.68, 0.043, 7.65], [1.785, 3.06, 7.948], [7.221, 2.867, 6.333], [3.483, 8.759, 13.839], [7.663, 1.223, 11.138], [1.906, 1.447, 7.882], [6.391, 8.73, 14.692], [3.604, 7.82, 12.572], [5.672, 4.278, 9.037], [9.058, 9.515, 11.323], [5.879, 4.734, 13.553], [3.459, 10.0, 8.996], [3.073, 1.274, 13.406], [0.466, 3.497, 7.023], [2.461, 7.602, 8.975], [0.839, 6.242, 12.227], [6.526, 1.433, 5.932], [0.293, 8.865, 14.391], [8.234, 2.994, 7.686], [7.64, 10.134, 10.937], [9.153, 5.465, 6.956], [4.45, 4.22, 14.124], [8.263, 2.657, 11.594], [6.089, 9.77, 7.166], [6.614, 9.427, 12.003], [6.755, 9.846, 13.583], [8.081, 5.749, 9.274], [0.017, 8.916, 11.294], [4.92, 6.944, 12.945], [5.876, 3.805, 6.546], [1.683, 3.142, 14.656], [0.071, 7.299, 11.284], [6.13, 5.951, 11.002], [0.676, 3.422, 10.883], [10.291, 7.312, 8.269], [7.688, 7.738, 7.744], [4.943, 3.433, 7.857], [1.385, 2.43, 11.949], [8.811, 6.591, 8.076], [9.366, 3.856, 6.803], [3.839, 0.305, 6.502], [3.716, 8.48, 11.122], [5.399, 0.698, 6.898], [5.647, 0.599, 13.749], [7.692, 6.531, 13.035], [6.565, 1.083, 16.397], [9.337, 8.113, 14.376], [8.978, 6.585, 14.009], [6.201, 6.043, 12.608], [5.242, 8.067, 8.956], [7.316, 3.754, 10.917], [2.324, 6.756, 12.63], [3.756, 8.474, 9.527], [8.5, 3.417, 5.414], [6.584, 8.789, 8.334], [6.193, 1.871, 19.493], [3.431, 3.871, 12.89], [1.533, 9.385, 7.353], [3.312, 3.668, 7.647], [7.314, 9.8, 9.382], [8.138, 0.077, 13.914], [0.505, 9.265, 9.746], [5.182, 1.82, 8.089], [2.346, 2.693, 13.187], [8.324, 2.928, 13.178], [4.302, 1.161, 14.434], [1.046, 8.33, 8.532], [0.642, 9.278, 12.816], [8.413, 9.614, 24.052], [4.915, 0.549, 25.579], [4.965, 6.832, 21.8], [1.382, 0.081, 20.276], [8.936, 10.395, 17.874], [5.497, 2.23, 17.649], [8.286, 5.494, 18.194], [6.702, 9.544, 19.981], [10.133, 2.626, 21.452], [10.161, 5.482, 23.77], [1.409, 4.363, 24.056], [3.163, 0.226, 23.767], [3.162, 5.473, 23.761], [1.584, 4.918, 17.184], [10.163, 0.231, 23.759], [4.836, 0.201, 18.114], [1.456, 5.24, 20.303], [6.663, 6.949, 25.152], [1.411, 0.548, 25.58], [1.518, 6.774, 21.712], [4.876, 0.16, 20.218], [1.408, 2.99, 25.53], [1.365, 4.081, 21.965], [6.111, 6.776, 19.649], [4.908, 2.991, 25.534], [8.669, 5.272, 20.228], [3.161, 2.947, 23.574], [4.948, 1.597, 21.694], [6.608, 2.803, 21.419], [8.41, 5.802, 25.586], [8.316, 6.848, 21.461], [0.061, 10.224, 15.403], [1.451, 9.304, 21.897], [1.369, 1.527, 21.756], [10.162, 8.204, 23.573], [6.662, 8.203, 23.569], [6.598, 8.019, 21.428], [10.163, 6.952, 25.158], [4.912, 5.8, 25.575], [4.782, 4.168, 21.669], [10.163, 2.955, 23.572], [8.543, 4.04, 21.947], [3.163, 6.946, 25.149], [3.162, 8.199, 23.565], [10.164, 1.698, 25.154], [6.664, 0.23, 23.762], [6.663, 1.696, 25.157], [3.094, 2.666, 21.413], [8.446, 9.337, 21.902], [8.414, 0.548, 25.58], [1.412, 9.613, 24.051], [3.163, 1.696, 25.158], [10.225, 7.869, 21.466], [4.754, 2.737, 14.803], [8.412, 8.243, 25.525], [3.229, 7.888, 21.453], [4.912, 8.241, 25.523], [8.414, 2.99, 25.527], [4.912, 4.358, 24.055], [6.663, 5.478, 23.764], [8.413, 4.365, 24.057], [2.772, 3.808, 19.857], [8.232, 1.546, 21.394], [10.318, 6.495, 19.921], [1.414, 8.242, 25.524], [4.914, 9.612, 24.051], [3.156, 9.196, 19.829], [8.57, 10.444, 20.161], [1.414, 5.801, 25.581], [10.196, 1.242, 19.891], [6.657, 2.951, 23.576], [1.165, 10.412, 18.039], [6.801, 4.441, 20.277], [1.298, 8.007, 15.29], [7.424, 5.313, 16.673], [3.312, 6.327, 19.947], [4.09, 8.222, 16.853], [10.193, 9.229, 20.022], [10.235, 3.982, 19.961], [10.359, 5.929, 13.486], [3.105, 1.186, 19.959], [10.192, 0.65, 16.914], [5.624, 9.625, 16.324], [6.199, 6.46, 16.596], [3.878, 0.371, 15.76], [3.592, 2.859, 17.179], [0.965, 2.248, 17.195], [2.061, 3.439, 16.485], [3.215, 7.224, 15.258], [9.261, 1.967, 16.216], [7.644, 1.873, 14.756], [2.994, 9.761, 17.563], [6.774, 3.631, 16.576], [5.02, 4.48, 18.585], [0.933, 4.89, 11.432], [5.001, 5.422, 20.045], [8.611, 5.666, 15.329], [4.883, 9.361, 21.865]]}, "structure_after_r2SCAN": {"cell_angstrom": [10.5, 10.5, 31.0], "elements": "O O Si O Si Si Si O O O O Si O O O O O O O Si O Si O Si O Si Si O O Si O Si O O O O O Si O O Si O Si Si O O Si O O O O Si Si O O O Si O Si O O O O O O O O Si O Si Si O Hf O O Hf O Hf O O Hf O Hf O O O O O Hf Hf O O Hf O O O O Hf O O Hf O O O O O O O Hf Hf O O O O Hf O Hf O Hf Hf O O Hf Hf Hf O O Hf O O Hf O Hf O O O O Hf O Hf O O O O O O Mo O O O O O O Mo In O O O O Mo In O In In O O O Mo O O", "tags": "01110001101101101001010101101101101111000100010111111011000110001001110122111111122221211221121121211211112212212122222112221121222221112211212111111111111111111111111111", "positions_angstrom": [[1.367, 3.552, 9.445], [9.591, 2.612, 10.574], [6.832, 4.958, 9.943], [3.675, 5.108, 15.106], [2.68, 0.043, 7.65], [1.785, 3.06, 7.948], [7.221, 2.867, 6.333], [3.087, 8.323, 13.777], [7.284, 1.298, 11.095], [1.906, 1.447, 7.882], [6.118, 8.74, 14.526], [3.362, 7.528, 12.435], [5.672, 4.278, 9.037], [9.157, 10.04, 11.271], [5.957, 4.716, 13.529], [3.459, 10.0, 8.996], [2.906, 1.407, 13.194], [0.466, 3.497, 7.023], [2.461, 7.602, 8.975], [0.476, 6.258, 11.942], [6.526, 1.433, 5.932], [0.224, 9.089, 14.436], [8.234, 2.994, 7.686], [7.595, 10.22, 10.904], [9.153, 5.465, 6.956], [4.482, 4.221, 14.011], [8.206, 2.593, 11.45], [6.089, 9.77, 7.166], [6.673, 9.291, 11.886], [6.569, 9.821, 13.431], [8.081, 5.749, 9.274], [-0.067, 9.079, 11.297], [4.698, 6.696, 12.83], [5.876, 3.805, 6.546], [1.688, 3.302, 14.557], [-0.361, 7.483, 11.312], [6.138, 5.994, 10.969], [0.412, 3.486, 10.726], [10.291, 7.312, 8.269], [7.688, 7.738, 7.744], [4.943, 3.433, 7.857], [1.158, 2.836, 11.979], [8.811, 6.591, 8.076], [9.366, 3.856, 6.803], [3.839, 0.305, 6.502], [3.692, 8.427, 11.13], [5.399, 0.698, 6.898], [5.411, 0.525, 13.387], [7.58, 6.704, 13.039], [6.448, 1.079, 16.117], [9.363, 8.174, 14.432], [8.917, 6.692, 13.957], [6.151, 6.063, 12.574], [5.242, 8.067, 8.956], [7.368, 3.84, 10.92], [2.059, 6.556, 12.1], [3.756, 8.474, 9.527], [8.5, 3.417, 5.414], [6.584, 8.789, 8.334], [5.928, 2.232, 19.131], [3.487, 3.926, 12.75], [1.533, 9.385, 7.353], [3.312, 3.668, 7.647], [7.314, 9.8, 9.382], [7.944, 0.033, 13.82], [0.505, 9.265, 9.746], [5.182, 1.82, 8.089], [2.282, 2.884, 13.069], [8.468, 2.85, 13.014], [4.167, 1.162, 14.165], [1.046, 8.33, 8.532], [0.593, 9.352, 12.831], [8.133, 10.169, 23.748], [4.635, 1.105, 25.275], [4.707, 7.396, 21.458], [1.119, 0.635, 19.974], [8.756, 10.908, 17.595], [5.326, 2.272, 17.238], [8.016, 5.983, 17.925], [6.46, 10.057, 19.689], [9.842, 3.186, 21.14], [9.88, 6.037, 23.466], [1.128, 4.918, 23.752], [2.883, 0.781, 23.463], [2.881, 6.029, 23.457], [1.711, 5.572, 16.632], [9.883, 0.786, 23.455], [4.549, 0.406, 17.841], [1.148, 5.796, 20.024], [6.383, 7.505, 24.848], [1.131, 1.103, 25.276], [1.192, 7.33, 21.455], [4.584, 0.642, 19.922], [1.128, 3.545, 25.226], [1.094, 4.635, 21.668], [6.114, 7.304, 19.451], [4.628, 3.547, 25.23], [8.321, 5.855, 19.97], [2.88, 3.503, 23.27], [4.681, 2.141, 21.37], [6.316, 3.306, 21.101], [8.13, 6.357, 25.282], [8.075, 7.388, 21.28], [-0.121, 10.577, 15.226], [1.176, 9.867, 21.604], [1.086, 2.092, 21.434], [9.881, 8.76, 23.269], [6.382, 8.758, 23.265], [6.375, 8.583, 21.145], [9.882, 7.507, 24.854], [4.632, 6.356, 25.271], [4.506, 4.72, 21.342], [9.883, 3.51, 23.268], [8.201, 4.591, 21.641], [2.883, 7.502, 24.845], [2.882, 8.754, 23.261], [9.883, 2.253, 24.85], [6.384, 0.786, 23.458], [6.383, 2.251, 24.853], [2.807, 3.224, 21.075], [8.189, 9.904, 21.598], [8.133, 1.104, 25.276], [1.132, 10.168, 23.747], [2.882, 2.252, 24.854], [9.945, 8.428, 21.174], [4.73, 2.69, 14.65], [8.131, 8.799, 25.221], [2.914, 8.409, 21.172], [4.631, 8.797, 25.219], [8.134, 3.545, 25.223], [4.631, 4.914, 23.751], [6.383, 6.033, 23.46], [8.132, 4.92, 23.753], [2.351, 4.289, 19.492], [7.959, 2.097, 21.08], [10.001, 7.046, 19.636], [1.134, 8.797, 25.22], [4.633, 10.168, 23.747], [2.798, 9.664, 19.52], [8.301, 10.996, 19.85], [1.134, 6.356, 25.277], [9.928, 1.8, 19.575], [6.377, 3.507, 23.272], [1.021, 10.989, 17.746], [6.48, 4.847, 19.837], [1.242, 8.497, 15.551], [7.218, 5.512, 16.455], [3.009, 6.828, 19.778], [3.887, 8.322, 16.851], [9.927, 9.782, 19.714], [9.89, 4.558, 19.686], [10.256, 5.983, 13.367], [2.858, 1.69, 19.683], [10.042, 1.124, 16.679], [5.424, 9.623, 16.195], [6.011, 6.631, 16.116], [3.722, 0.344, 15.461], [3.466, 3.111, 17.034], [0.73, 2.914, 17.042], [2.028, 3.858, 16.303], [2.942, 7.128, 15.45], [9.145, 2.436, 15.89], [7.595, 1.887, 14.536], [2.659, 9.906, 17.235], [6.548, 3.842, 16.547], [4.526, 5.489, 18.236], [0.177, 5.011, 11.038], [4.817, 6.047, 19.814], [8.551, 5.706, 15.222], [4.592, 9.897, 21.561]]}, "run_times": ["melt and quench of 2 cells with the learned potential PET-MAD, 64 runs (170 atoms): 1,964 to 9,350 s each on 4 vCPUs (AMD EPYC, Intel Xeon).", "r²SCAN relaxation, 128 runs (170 atoms): 116 to 1,309 s each on 16 vCPUs (AMD EPYC, Intel Xeon).", "HSE06 single point, 4 runs (170 atoms): 805 to 995 s each on 16 vCPUs (Intel Xeon)."]}